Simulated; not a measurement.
{"formula": "TiPd8", "space_group": "I4/mmm", "property": "plasma frequency and Fermi velocity", "method": {"name": "r²SCAN", "program": "The DFT code and BoltzTraP2 26.3.1", "known_error": "In our tests on 28 metals, its plasma frequencies missed the measured ones by 13% in the median and were mostly too high, most of all in the magnets Fe and FeSn, at 1.7 and 2.6 times the measured."}, "notes": ["BoltzTraP2 interpolated the bands from 997 irreducible k-points. The sums over the Fermi surface are at 300 K, without spin–orbit coupling. The plasma frequency is Drude's, unscreened. All electrons are taken to have one mean free path λ, which isn't calculated. Correlations that make electrons heavier are left out."], "structure": {"cell": {"a": 8.285, "c": 3.889}, "sites": [["Ti", "2a", 0, 0, 0], ["Pd", "8h", 0.3366, 0.3366, 0], ["Pd", "8i", 0.3294, 0, 0]], "relaxed_in": "r²SCAN", "starting_structure": "a calculated one from the Alexandria database"}, "values": {"plasma_frequency_eV": 4.93, "rms_fermi_velocity_1e5_m_per_s": 3.91, "resistivity_times_mean_free_path_1e-16_ohm_m2": 9.79, "lowest_plasma_frequency_eV": 4.77, "highest_plasma_frequency_eV": 5.01, "resistivity_times_mean_free_path_along_best_axis_1e-16_ohm_m2": 9.57, "resistivity_times_mean_free_path_along_worst_axis_1e-16_ohm_m2": 9.91}, "ground_state": {"method": "r²SCAN", "program": "dft", "energy_above_hull_meV_per_atom": 0, "magnetic_order": "none"}, "notes_on_the_results": {"notes": ["The plasma frequency is 5.01 eV in the ab plane and 4.77 along c, with a root mean square of 4.93. On their own k-mesh, these sums have 0.90 states per eV and atom at the Fermi level.", "The resistivity times λ is 9.91 × 10⁻¹⁶ Ω m² in the ab plane and 9.57 along c, with a harmonic mean of 9.79."]}, "run_times": {"this_property": ["r²SCAN single point with band energies, 2 runs (9 atoms, 320 k-points): 17 s (bands at 78 k-points) and 23 s (bands at 159 k-points) on 4 vCPUs (AMD EPYC).", "r²SCAN single point with band energies, 5 runs (9 atoms, 320 k-points): from 12 s (bands at 320 k-points) to 24 s (bands at 997 k-points) on 16 vCPUs (AMD EPYC), summing to 78 s.", "BoltzTraP2, band interpolation and Boltzmann transport, 4 runs (9 atoms, 7 bands): from 10 s (357 irreducible k-points) to 18 s (997 irreducible k-points) on 4 vCPUs (AMD EPYC), summing to 53 s.", "Together these used 27 vCPU-minutes."]}}